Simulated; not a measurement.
{"formula": "Zn2InF8", "space_group": "P-1", "property": "band gap", "method": {"name": "HSE06, without phonons or spin–orbit coupling", "program": "dft", "known_error": "We have no test on such magnets, and in our tests on 44 magnetic insulators of 3d metals HSE06 missed the measured gap by 0.7 eV on average."}, "notes": ["The least direct gap is taken within one spin.", "HSE06's band edges were sought on its k-mesh, at points where the ground state's bands lie at or near their edges, and where its own levels pointed to a narrower gap. So a place that symmetry doesn't fix is usually taken from those bands, and is only rough.", "HSE06 with spin–orbit coupling isn't set up here for magnets.", "Spin–orbit coupling, which is left out, may change this gap.", "Coordinates of k are in the reciprocal axes of the conventional cell.", "The remaining notes are on the crystal's structure and ground state.", "r²SCAN+rVV10 can choose the wrong magnetic order, or give one to a crystal that really has none."], "caution": "The crystal's structure or ground state is in some doubt; see the notes after the results.", "values": {"band_gap_eV": 0.72, "gap_type": "indirect, but nearly direct", "valence_top_at": "zone-boundary point k = (0, 0, 0.5)", "conduction_bottom_at": "near k = (0.1, −0.21, 0.47)", "least_direct_gap_eV": 0.73, "least_direct_gap_at": "near k = (0.07, −0.18, 0.5)", "band_gap_with_spin_orbit_eV": null, "sizes_of_the_largest_moments_within_atomic_spheres_μB": {"F": 0.18, "Zn": 0.15}}, "structure": {"cell": {"a": 3.216, "b": 4.769, "c": 9.613, "alpha": 97.69, "beta": 92.36, "gamma": 107.57}, "sites": [["Zn", "2i", 0.3043, 0.5431, 0.3584], ["In", "1a", 0, 0, 0], ["F", "2i", 0.1245, 0.2577, 0.1956], ["F", "2i", 0.0868, 0.2502, 0.6846], ["F", "2i", 0.3769, 0.7057, 0.5574], ["F", "2i", 0.3974, 0.757, 0.0605]], "relaxed_in": "r²SCAN+rVV10", "starting_structure": "a calculated one from the Alexandria database"}, "ground_state": {"method": "r²SCAN+rVV10", "program": "dft", "energy_above_hull_meV_per_atom": 111, "band_gap_eV": 0.13, "magnetic_order": "ferromagnetic", "kind_of_order_is_decided_in_this_method": false}, "notes_on_the_results": {"notes": ["Both edges belong to the minority spin.", "The remaining notes are on the crystal's structure and ground state.", "The crystal's relaxation moved far from the starting structure.", "The magnetic order is undecided, since the lowest states are too close to rank with confidence.", "The gap depends on the order: in r²SCAN+rVV10 and on the same k-points, another state, with opposed spins and no net moment, has a gap that is 0.07 eV wider."]}, "run_times": {"this_property": ["HSE06 single point with band energies, 2 runs (11 atoms, 60 k-points, spin-polarised): 27 s (bands at 14 k-points) and 45 s (bands at 12 k-points) on 16 vCPUs (AMD EPYC)."]}}